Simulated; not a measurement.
{"formula": "Rb3TeO3F3", "space_group": "R3", "property": "Bader charges", "method": {"name": "r²SCAN, with Bader's analysis of the density", "program": "our DFT code", "known_error": "In our tests on over 100 crystals, our DFT code's and VASP's mean charges of an element differed by 0.01 e in the median, and by about 0.3 e at most, in perchlorates, where our DFT code's match a calculation with all the electrons."}, "notes": ["A Bader charge is not an oxidation state: in a salt it's usually smaller, and in an alloy it also counts how the atoms share the space.", "Our own script averages the atoms' charges, and gives any maximum of the density on a bond between two like atoms of a non-metal or metalloid to those atoms.", "The values leave out spin–orbit coupling.", "The remaining notes are on the crystal's structure and ground state.", "The gap in r²SCAN is typically 20 to 30% too narrow, by our tests."], "values": {"mean_charges_e": {"Rb": 0.9, "Te": 3.43, "O": -1.27, "F": -0.77}, "mean_basin_volumes_Å3": {"Rb": 26.4, "Te": 9.0, "O": 18.6, "F": 15.5}}, "structure": {"cell": {"a": 6.51, "c": 15.574}, "sites": [["Rb", "3a", 0, 0, 0], ["Rb", "3a", 0, 0, 0.2403], ["Rb", "3a", 0, 0, 0.4968], ["Te", "3a", 0, 0, 0.7537], ["O", "9b", 0.0477, 0.4659, 0.4711], ["F", "9b", 0.1547, 0.7396, 0.3303]], "relaxed_in": "r²SCAN", "starting_structure": "a calculated one from the Open Quantum Materials Database"}, "ground_state": {"method": "r²SCAN", "program": "our DFT code", "energy_above_hull_meV_per_atom": 0, "magnetic_order": "none"}, "run_times": {"this_property": ["Our DFT code, r²SCAN single point with Bader charges (10 atoms, 6×6×6 k-mesh): 22 s on 4 vCPUs (Intel Xeon)."]}}